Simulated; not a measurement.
{"formula": "V3Ru4Cu", "space_group": "R-3m", "property": "optical response and colour of a metal", "method": {"name": "r²SCAN", "program": "dft", "known_error": "In our tests on 21 metals, its reflectance near 633 nm missed the measured one by 4 percentage points in the median, but by 19 to 28 in copper, TiN and AuAl₂, and in an earlier test by 38 in VN."}, "notes": ["The spectrum is that of independent particles, without local fields or spin–orbit coupling. The free electrons' damping isn't calculated, but taken as 0.1 eV. The transitions between bands are smeared by 0.1 eV, and their lifetimes, which would smooth peaks and dips, are left out.", "A reflectance is a flat surface's at normal incidence, and the colour is that of its mirror reflection in daylight. They and ε are means over polarisations. The film is free-standing and has that mean ε, and the sunlight is AM1.5G. The sphere is far smaller than the wavelength, and a value for a range is a mean over photon energy.", "The lowest plasmon is taken as the first energy at which ε₁ rises through zero with an ε₂ under 2, or under 5 if that zero is sharp. The strongest peak of energy loss can lie far higher. Over 8 eV ε₁ often grazes zero, so the plasmon can be many eV wide, and another zero could have counted. Its energy hasn't been tested against measurement."], "values": {"unscreened_plasma_energy_of_free_electrons_eV": 2.44, "polarisation_of_plasmon_and_onset": "none, as they are those of the mean ε", "lowest_plasmon_eV": 10.67, "interband_onset_eV": null, "reflectance_percent": {"450 nm": 65, "550 nm": 66, "633 nm": 65, "650 nm": 65}, "permittivity_at_633_nm": {"ε1": 6.7, "ε2": 48}, "interband_ε2": {"0.5 eV": 39, "0.75 eV": 59, "1 eV": 59, "1.25 eV": 66, "1.5 eV": 60, "2 eV": 47, "3 eV": 34, "5 eV": 11}, "colour_CIELAB": {"L*": 85, "a*": -1, "b*": 0, "C*": 1}, "sunlight_absorbed_by_an_opaque_piece_percent": 34, "daylight_through_a_10_nm_film_percent": 8, "width_of_hyperbolic_range_eV": 0.0, "absorption_of_a_small_sphere_in_water_um2_per_um3": {"400 to 700 nm": 6.4, "700 to 1350 nm": 2.0}, "mean_interband_ε2_from_800_to_2500_nm": 58}, "structure": {"cell": {"a": 4.204, "c": 20.59}, "sites": [["V", "3a", 0, 0, 0], ["V", "6c", 0, 0, 0.2436], ["Ru", "6c", 0, 0, 0.1197], ["Ru", "6c", 0, 0, 0.371], ["Cu", "3b", 0, 0, 0.5]], "relaxed_in": "r²SCAN", "starting_structure": "a guess, made by putting other elements into another crystal's structure, and relaxing or resizing it with learned potentials"}, "ground_state": {"method": "r²SCAN", "program": "dft", "energy_above_hull_meV_per_atom": 0, "magnetic_order": "none"}, "notes_on_the_results": {"notes": ["The free electrons' plasma energy is 2.44 eV (2.4 across c and 2.5 along c). The mean ε₁ first rises through zero at 0.25 eV, but with an ε₂ of 83 that is too damped to count as a plasmon. The lowest zero that is sharp, or has little loss, is the plasmon at 10.67 eV.", "Up to 8 eV, the mean ε₂ of the transitions between bands has a local peak of 69 at 1.3 eV. It is already over 1 at 0.3 eV, the lowest energy that is looked at, so no onset is given. A clear window, in which it stays under 1 just above the plasmon, is looked for only where the plasmon lies under 5 eV.", "The absorption of a small sphere of it in water has no strong, clear peak between 0.5 and 5 eV, but rises to 37 μm² per μm³ by 5 eV. The sphere's plasmon needs ε₁ near −3.5 and a small ε₂."]}, "run_times": {"this_property": ["r²SCAN single point with independent-particle optics (8 atoms, 500 k-points, 131 bands, k·p interpolation between the k-points): 98 s on 4 vCPUs (AMD EPYC)."]}}